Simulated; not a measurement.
{"formula": "WO3", "space_group": "Pbcn", "property": "point defect", "of": {"defect": "interstitial Cu"}, "method": {"name": "HSE06 supercell at one k-point, with the atoms held where r²SCAN left them after a search in PBEsol, and corrected for its size", "program": "VASP 6.6.1, with our DFT code for the band gap and the permittivities, and pydefect 0.10.1 for the correction", "known_error": "This sort of defect wasn't checked systematically, but donors' levels deeper than 0.1 eV were 0.3 eV from measured ones on average, and anion vacancies' 0.5 eV."}, "notes": ["Charges from +3 to −1 were calculated, in a supercell of 64 atoms whose images lie 10.5 Å apart. There, at one mean-value k-point, away from Γ, VASP relaxed 16 defect structures with PBEsol, and then, with r²SCAN, the best at each charge that the defect held. A relaxation stops, often at its first step in the second functional, once it is predicted to gain under 4 meV more in the first or 8 meV in the second, and that gain is counted. One that runs out of steps may have up to 50 meV left. The size correction (after Kumagai and Oba) uses a static permittivity of 11 to over 200 by axis.", "Each charge's spin was chosen in PBEsol, at a k-point that splits degenerate levels, so a higher one may be the true one. Only its likeliest places were calculated, so a lower one may have been missed. Only the nearest neighbours are listed, so longer bonds may be left out.", "A shallow level's depth isn't the hybrid's own, since the model takes its mass and permittivity from the study in r²SCAN. In such a compound of W, HSE06's gap may be too wide as well as too narrow, and the levels' depths err with it.", "The remaining notes are on the crystal's structure and ground state.", "A measured crystal that otherwise matches it is reported with a distortion to a lower symmetry, which the calculated one lacks.", "The gap in r²SCAN is typically 20 to 30% too narrow, by our tests."], "caution": "Some of these results are doubtful; see the notes after them.", "values": {"host_band_gap_eV": 2.88, "stable_charges": [3, 2, 1, 0], "transition_levels": [{"charges": "+3/+2", "above_valence_band_eV": 0.36, "below_conduction_band_eV": 2.52}, {"charges": "+2/+1", "above_valence_band_eV": 2.52, "below_conduction_band_eV": 0.36}, {"charges": "+1/0", "above_valence_band_eV": 2.88, "below_conduction_band_eV": 0.0, "kind": "shallow donor"}]}, "structure": {"cell": {"a": 7.338, "b": 7.769, "c": 7.58}, "sites": [["W", "8d", 0.2482, 0.2181, 0.0279], ["O", "8d", 0.0004, 0.2206, 0.9655], ["O", "8d", 0.2144, 0.2424, 0.2594], ["O", "8d", 0.2181, 0.4948, 0.0122]], "relaxed_in": "r²SCAN", "starting_structure": "a calculated one from the Materials Project"}, "ground_state": {"method": "r²SCAN", "program": "our DFT code", "energy_above_hull_meV_per_atom": 0, "magnetic_order": "none"}, "notes_on_the_results": {"notes": ["VASP then ran HSE06 on four of the defect's structures and on the perfect cell, with the atoms held. Those are the states that were stable in r²SCAN or might become so, and the hybrid hasn't tested any other charge. The valence-band top is the perfect cell's highest level, moved by r²SCAN's step from its k-point to the true top, and the gap of 2.9 eV is HSE06's by our DFT code. These values leave out spin–orbit coupling, which narrows the ground state's gap by 0.07 eV.", "As the Fermi level rises through the gap, the defect's charge goes from +3 to +2, then +1, then 0. (+3/+2) lies 0.36 eV above the valence-band top and 2.52 eV below the conduction-band bottom. (+2/+1) lies 2.52 eV above the valence-band top and 0.36 eV below the conduction-band bottom. (+1/0) is shallow: no deeper state of its electron was found, and a hydrogen-like model with a calculated band mass of 0.42 free-electron masses binds it by under 0.01 eV. No negative state was found to be stable in the gap.", "Counting from the valence-band top, the study from r²SCAN's energies, in the same gap, has (+3/+2) at 0.76 eV; (+2/+1) at 2.32 eV; (+1/0) shallow, under 0.01 eV from the conduction-band bottom by a hydrogen-like model.", "At a charge of +1, it has 4 O at 2.05 to 2.25 Å. At a charge of +2, with one unpaired electron and 75% of the atoms' spin on one Cu, it has 4 O at 2.00 to 2.04 Å. At a charge of +3, it has 4 O at 1.87 Å.", "In HSE06 some of the charge is in a band at a charge of 0, so that state is left out.", "Where Cu has a partly filled d or f shell, its levels are less sure, since its structures and spins are r²SCAN's, and a hybrid too can misplace such a shell. No search was made for a distortion that traps its electron on the host's atoms, and one so light is taken to stay free.", "These further numbers aren't settled. A state at a charge of 0 isn't counted, since some of the charge is in a band. If it is counted, then by HSE06's own states, at +3, +2, +1 and 0, (+1/0) lies 0.31 eV inside the conduction band. The energy of so spread an electron depends on the cell. At its one k-point, the perfect crystal's lowest empty level lies 0.32 eV above the conduction-band bottom, and the electron gains up to 0.15 eV by exchange with itself."]}, "run_times": {"this_property": ["Our DFT code, HSE06 single point (32 atoms, 3×3×3 k-mesh): 70 s on 16 vCPUs (AMD EPYC).", "Our DFT code, r²SCAN single point with band energies (32 atoms, 54 k-points, bands at 4 k-points): 9 s on 16 vCPUs (AMD EPYC).", "Our DFT code, r²SCAN DFPT Γ-point phonons, permittivity and Born charges with their ground state (32 atoms, 36 k-points, further k-points of its own for the field's response): 3.5 min on 16 vCPUs (AMD EPYC).", "Our DFT code, r²SCAN DFPT Γ-point phonons with their ground state (32 atoms, 128 k-points): 3.9 min on 16 vCPUs (AMD EPYC).", "pydefect, finite-size charge corrections, 20 runs: 2 to 4 s each on 4 vCPUs, summing to 59 s.", "Its runs, timed or not, include those on the perfect crystal, and the semilocal search for the defect's structures."]}}